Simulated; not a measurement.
{"formula": "Fr2NaLuI6", "space_group": "Fm-3m", "property": "relaxed structure and formation energy", "method": {"name": "r²SCAN+rVV10", "program": "our DFT code", "known_error": "On compounds with a large volume per atom in our tests, it missed measured formation enthalpies by 0.06 eV per atom and volumes by 1.7% on average."}, "notes": ["A learned potential took the relaxation's first steps, and DFT finished it. No distortion of lower symmetry was looked for, except any that an order of spins or orbitals brings, so the crystal may be unstable against one.", "The values with spin–orbit coupling rest on a further run, with no atom moved. All the others leave it out. In our tests on six compounds, our DFT code and VASP differed by 0.01 eV per atom on average in the coupling's effect on the formation energy.", "The hull is built from a list of measured and predicted phases of these elements, in the same method. Most of those were relaxed by a learned potential and then loosely by DFT, which in a few left the potential's cell as it was.", "Our list of phases has no other structure of this formula, so none was compared.", "Nearly all the compounds of Fr from which the hull is built are copies of like elements' compounds, so a missing competing phase is likelier than usual.", "Francium has no stable isotope, so this crystal is radioactive.", "The gap of a halide in r²SCAN+rVV10 is typically 25 to 35% too narrow, by our tests.", "With spin–orbit coupling a gap in r²SCAN+rVV10 is usually too narrow, so it needn't be nearer the real one than the gap without."], "values": {"formation_energy_eV_per_atom": -1.639, "energy_above_hull_meV_per_atom": 4, "band_gap_eV": 3.81, "gap_is_direct": true, "least_direct_gap_eV": 3.81, "density_g_per_cm3": 5.34, "volume_Å3_per_atom": 43.73, "magnetic_order": "none", "formation_energy_with_spin_orbit_eV_per_atom": -1.622, "band_gap_with_spin_orbit_eV": 3.56, "least_direct_gap_with_spin_orbit_eV": 3.56, "dimensions_of_bonding": 3, "is_polar": false, "nearest_neighbours_Å": {"Lu–I": 2.95, "Na–I": 3.08, "Fr–I": 4.26}, "neighbours": {"Fr": "12 I at 4.26 Å [FrI₁₂ cuboctahedron]", "Na": "6 I at 3.08 Å [NaI₆ octahedron]", "Lu": "6 I at 2.95 Å [LuI₆ octahedron]", "I": "1 Lu at 2.95 Å, 1 Na at 3.08 Å and 4 Fr at 4.26 Å"}, "lowest_mixture_of_other_formulas": [{"formula": "Fr3Lu2I9", "space_group": "P6_3/mmc", "share_of_atoms": 0.467, "formation_energy_eV_per_atom": -1.672, "structure_is_by_analogy": true}, {"formula": "Fr3LuI6", "space_group": "P4_2/m", "share_of_atoms": 0.333, "formation_energy_eV_per_atom": -1.703, "structure_is_by_analogy": true}, {"formula": "NaI", "space_group": "Fm-3m", "share_of_atoms": 0.2, "formation_energy_eV_per_atom": -1.472, "structure_is_from": "the Materials Project"}], "energy_above_that_mixture_meV_per_atom": 4}, "structure": {"cell": {"a": 12.049}, "sites": [["Fr", "8c", 0.25, 0.25, 0.25], ["Na", "4a", 0, 0, 0], ["Lu", "4b", 0.5, 0.5, 0.5], ["I", "24e", 0.2554, 0, 0]], "relaxed_in": "r²SCAN+rVV10", "before_relaxation": {"source": "a guess, made by putting other elements into another crystal's structure, with its cell estimated from like compounds, by learned potentials and a fit to DFT's volumes", "space_group": "Fm-3m", "cell": {"a": 12.257}, "sites": [["Fr", "8c", 0.25, 0.25, 0.25], ["Na", "4a", 0, 0, 0], ["Lu", "4b", 0.5, 0.5, 0.5], ["I", "24e", 0.2557, 0, 0]]}}, "notes_on_the_results": {"notes": ["Through its 6 I, Na shares corners with 6 Lu. Through its 6 I, Lu shares corners with 6 Na. That count leaves out Fr.", "The formation energy is relative to bcc Fr (a calculated form, as the solid has never been made), bcc Na, hcp Lu (ferromagnetic in r²SCAN+rVV10, unlike the real metal; the moments lower that metal by about 25 meV per Lu atom) and solid I₂.", "The relaxed crystal is itself among the listed phases, one built by analogy with a form of Cs₂NaYI₆.", "No moments survive from a start with parallel spins.", "The band gap is direct, at Γ."]}, "run_times": {"relaxation_and_ground_state": ["The learned potential PET-MAD, first guess at the structure, which DFT may not use (10 atoms): 14 s on 4 vCPUs (AMD EPYC).", "Our DFT code, r²SCAN+rVV10 single point, 2 runs (10 atoms): 30 s (16 k-points) and 69 s (3×3×3 k-mesh, spin-polarised) on 4 vCPUs (Intel Xeon).", "Our DFT code, r²SCAN+rVV10 relaxation (10 atoms, 3×3×3 k-mesh, 6 steps): 3.6 min on 4 vCPUs (Intel Xeon).", "Our DFT code, r²SCAN+rVV10 relaxation (10 atoms, 5×5×5 k-mesh, 2 steps): 45 s on 16 vCPUs (Intel Xeon).", "Our DFT code, r²SCAN+rVV10 single point with band energies, 2 runs (10 atoms, 3×3×3 k-mesh): 45 s (bands at 2 k-points) and 64 s (bands at 22 k-points) on 4 vCPUs (Intel Xeon).", "Our DFT code, r²SCAN+rVV10+SOC single point with band energies, 2 runs (10 atoms, 16 k-points): 97 s (bands at 6 k-points) and 4.8 min (with a search for the band edges over many further k-points) on 16 vCPUs.", "Together these used 2.4 vCPU-hours."]}}